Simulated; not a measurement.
{"formula": "NaTlPuF6", "space_group": "P-31c", "property": "band gap", "method": {"name": "HSE06, without phonons or spin–orbit coupling", "program": "dft", "known_error": "We have no test on such magnets, and in our tests on four magnetic dioxides of actinides HSE06 missed the measured gap by 0.3 eV on average."}, "notes": ["The least direct gap is taken within one spin.", "Spin–orbit coupling, which is left out, splits a partly filled f shell, and may change this gap markedly.", "The remaining notes are on the crystal's structure and ground state.", "A partly filled 5f shell has several states in r²SCAN, and a calculation can end in one that is up to 0.1 eV per atom above the lowest, with another gap and another ranking of the magnetic orders.", "r²SCAN puts the filled 5f levels of plutonium too high and the empty ones too low, so the real gap may be much wider than r²SCAN's, as it was by 1.5 to 2 eV in our tests of three dioxides.", "r²SCAN can choose the wrong magnetic order, or give one to a crystal that really has none."], "caution": "The crystal's structure or ground state is in some doubt; see the notes after the results.", "structure": {"cell": {"a": 6.065, "c": 11.228}, "sites": [["Na", "2c", "1/3", "2/3", 0.25], ["Tl", "2b", 0, 0, 0], ["Pu", "2d", "2/3", "1/3", 0.25], ["F", "12i", 0.0177, 0.3801, 0.6477]], "relaxed_in": "r²SCAN", "starting_structure": "a calculated one from the Alexandria database"}, "values": {"band_gap_eV": 3.79, "gap_type": "indirect, but nearly direct", "valence_top_at": "Γ", "conduction_bottom_at": "M", "least_direct_gap_eV": 3.81, "least_direct_gap_at": "Γ", "band_gap_with_spin_orbit_eV": null}, "ground_state": {"method": "r²SCAN", "program": "dft", "energy_above_hull_meV_per_atom": 82, "band_gap_eV": 1.47, "band_gap_with_spin_orbit_eV": 1.26, "magnetic_order": "ferromagnetic", "kind_of_order_is_decided_in_this_method": false}, "notes_on_the_results": {"notes": ["Both edges belong to the majority spin.", "HSE06 with spin–orbit coupling isn't set up here for magnets. The change that the coupling makes in r²SCAN would leave a gap of 3.58 eV, but what it does to this partly filled shell there needn't hold in HSE06.", "The remaining notes are on the crystal's structure and ground state.", "The ground state's moments on plutonium are the spins alone, without the orbital moments that spin–orbit coupling brings. The real moments on plutonium, and their order, may be quite different, or they may vanish.", "The magnetic order is undecided, since the lowest states are too close to rank with confidence.", "A distortion to a lower symmetry strains the crystal by up to 1.8% and shifts atoms by up to 0.06 Å, which is averaged out in the structure that is given."]}, "run_times": {"this_property": ["HSE06 single point with band energies, 2 runs (18 atoms, 24 k-points, bands at 6 k-points, spin-polarised): 18 to 20 min each on 16 vCPUs (Intel Xeon).", "PBEsol+U single point, 2 runs (18 atoms, 12 k-points, spin-polarised): 35 to 40 s each on 4 vCPUs (Intel Xeon).", "PBEsol+U search for the lowest filling of the orbitals (18 atoms, 12 k-points, spin-polarised, light settings): 94 s on 4 vCPUs (Intel Xeon).", "Together these used 10 vCPU-hours."]}}